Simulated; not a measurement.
{"formula": "Zn2GeSiP4", "space_group": "I-4", "property": "point defect", "of": {"defect": "Si vacancy"}, "method": {"name": "HSE06 supercell at one k-point, with the atoms held where r²SCAN left them after a search in PBEsol, and corrected for its size", "program": "VASP 6.6.1, with our DFT code for the band gap and the permittivities, and pydefect 0.10.1 for the correction"}, "notes": ["Charges from +2 to −4 were calculated, in a supercell of 48 atoms whose images lie 10.1 Å apart. There, at one mean-value k-point, away from Γ, VASP relaxed 43 defect structures with PBEsol, and then, with r²SCAN, the best at each charge that the defect held. A relaxation stops, often at its first step in the second functional, once it is predicted to gain under 4 meV more in the first or 8 meV in the second, and that gain is counted. One that runs out of steps may have up to 50 meV left. The size correction (after Kumagai and Oba) uses a static permittivity of 11.7 to 11.9 by axis.", "At a charge of −2 or above, the vacancy's holes can bond the anions around it in many ways. So further starting structures brought those anions together, or moved one towards the empty site. The most promising new structures, if any, were also relaxed in r²SCAN, and count where it finds them clearly lower. A still lower one isn't ruled out.", "The remaining notes are on the crystal's structure and ground state.", "The gap in r²SCAN is typically 20 to 30% too narrow, by our tests."], "caution": "Some of these results are doubtful; see the notes after them.", "structure": {"cell": {"a": 5.413, "c": 10.595}, "sites": [["Zn", "2a", 0, 0, 0], ["Zn", "2c", 0, 0.5, 0.25], ["Ge", "2b", 0, 0, 0.5], ["Si", "2d", 0, 0.5, 0.75], ["P", "8g", 0.2395, 0.2563, 0.6277]], "relaxed_in": "r²SCAN", "starting_structure": "a calculated one from the Open Quantum Materials Database"}, "values": {"host_band_gap_eV": 1.89, "stable_charges": [2, 1, 0], "further_charges_may_be_stable": true, "transition_levels": [{"charges": "+2/+1", "above_valence_band_eV": 0.36, "below_conduction_band_eV": 1.53}, {"charges": "+1/0", "above_valence_band_eV": 0.45, "below_conduction_band_eV": 1.43}]}, "ground_state": {"method": "r²SCAN", "program": "our DFT code", "energy_above_hull_meV_per_atom": 0, "magnetic_order": "none"}, "notes_on_the_results": {"notes": ["VASP then ran HSE06 on seven of the defect's structures and on the perfect cell, with the atoms held. Those are the states that were stable in r²SCAN or might become so, and the hybrid hasn't tested any other charge. The valence-band top is the perfect cell's highest level, moved by r²SCAN's step from its k-point to the true top, and the gap of 1.9 eV is HSE06's by our DFT code.", "The study in r²SCAN has these doubts. The closed shell at a charge of −2 came out unstable beside a stable open one, from whose structure it wasn't started. So a lower form or spin of it may have been missed, and its energy and levels aren't settled. The closed shell at a charge of −4 didn't come out stable, but may be, since in r²SCAN the size correction and the valence-band top's move to HSE06's come to over two thirds of its level's height. The hybrid ran only on its structures, so a level beside a charge of −2 isn't settled here either.", "As the Fermi level rises through the gap, the defect's charge goes from +2 to +1, then 0. (+2/+1) lies 0.36 eV above the valence-band top and 1.53 eV below the conduction-band bottom. (+1/0) lies 0.45 eV above the valence-band top and 1.43 eV below the conduction-band bottom. No negative state was found to be stable in the gap (though the crossing (0/−2) lies only 0.05 eV inside the conduction band).", "Counting from the valence-band top, the study from r²SCAN's energies, in the same gap, has (+2/+1) at 0.31 eV; (+1/0) at 0.48 eV; (0/−3) at 1.84 eV. Not all of that study's levels are settled.", "At a charge of 0, one P atom nearby moves 2.2 Å, into the empty site, and then has 3 P at 2.21 to 2.25 Å. At a charge of +1, with one unpaired electron and 45% of the atoms' spin on one Ge, one P atom nearby moves 2.1 Å, into the empty site, and then has 3 P at 2.22 to 2.25 Å. At a charge of +2, one P atom nearby moves 2.1 Å, into the empty site, and then has 3 P at 2.23 Å.", "At a charge of 0, +1 and +2 it has in effect become P on Si's site beside a vacancy of P. No barrier to that change was calculated, so a plain vacancy may persist, with other levels. Only the nearest neighbours are listed, so longer bonds may be left out.", "The charge +1 is stable by only 0.05 eV, which is within this method's error, so it may not be stable at all."], "on_the_method": {"known_error": "This sort of defect wasn't checked systematically, but donors' levels deeper than 0.1 eV were 0.3 eV from measured ones on average, and anion vacancies' 0.5 eV."}}, "run_times": {"this_property": ["Our DFT code, r²SCAN single point (8 atoms, 75 k-points): 7 s on 4 vCPUs (AMD EPYC).", "Our DFT code, HSE06 single point with band energies, 2 runs (8 atoms, 5×5×5 k-mesh): 62 s (bands at 1 k-point) and 91 s (bands at 3 k-points) on 16 vCPUs (AMD EPYC).", "Our DFT code, r²SCAN single point with band energies (8 atoms, 128 k-points, bands at 4 k-points): 10 s on 4 vCPUs (AMD EPYC).", "Our DFT code, r²SCAN DFPT Γ-point phonons, permittivity and Born charges with their ground state (8 atoms, 5×5×5 k-mesh, further k-points of its own for the field's response): 27 s on 16 vCPUs (AMD EPYC).", "pydefect, finite-size charge corrections, 45 runs: 2 to 3 s each on 4 vCPUs (Intel Xeon), summing to 97 s.", "Its runs, timed or not, include those on the perfect crystal, and the semilocal search for the defect's structures."]}}